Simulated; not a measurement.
{"material": "amorphous Hf₄₈Y₃₃Si₁₉ oxide", "nominal_atomic_percent": {"Hf": 16.93, "O": 64.73, "Si": 6.7, "Y": 11.64}, "how_its_cells_were_made": "The learned potential PET-MAD-S 1.6 cooled 6 melts of about 100 atoms (starting temperature 4300 to 4500 K) at 95 to 99 K/ps, with its pressure corrected to DFT's, to 45% of their starting temperature, and then to 300 K in a few ps. VASP, in r²SCAN+rVV10 without spin, then relaxed each glass's atoms and volume at 0 K. Springs kept the hot anions from pairing. So fast a quench leaves more disorder than a real glass has, and the composition may really crystallise or unmix.", "cell": "Number 4 of 6. One cell's values scatter about the glass's.", "atoms_in_the_cell": {"Hf": 17, "O": 66, "Si": 7, "Y": 12}, "structure": {"method": "A learned potential's quench, last relaxed in r²SCAN+rVV10 by our DFT code.", "cubic_cell_side_angstrom": 10.921, "positions_angstrom": {"Hf": [[0.86, 7.79, 10.65], [8.46, 7.69, 10.25], [7.91, 2.48, 6.62], [9.13, 4.8, 9.1], [2.68, 9.98, 1.51], [4.96, 0.2, 6.39], [5.45, 3.25, 9.0], [10.41, 9.6, 8.24], [3.07, 1.16, 3.79], [5.81, 8.3, 1.17], [4.44, 7.25, 9.44], [7.39, 7.53, 7.07], [2.58, 4.41, 10.28], [1.37, 6.47, 7.5], [0.57, 3.53, 7.15], [5.29, 5.11, 1.12], [10.32, 5.71, 5.21]], "O": [[8.51, 8.81, 8.36], [4.98, 4.63, 7.2], [8.94, 1.08, 10.37], [8.99, 1.14, 7.73], [4.42, 5.15, 9.76], [5.83, 2.17, 6.97], [10.32, 3.0, 8.84], [1.67, 2.4, 2.72], [1.61, 1.8, 7.46], [7.64, 3.66, 8.22], [9.66, 9.98, 6.34], [5.03, 1.4, 4.6], [9.82, 3.33, 5.88], [10.4, 5.37, 7.51], [2.1, 0.91, 0.59], [2.24, 7.02, 3.55], [9.49, 9.64, 3.31], [7.33, 9.28, 0.06], [4.93, 9.69, 5.04], [1.28, 4.91, 5.84], [0.58, 7.97, 8.56], [5.81, 8.07, 8.3], [7.92, 0.77, 5.16], [4.66, 9.01, 10.5], [0.48, 7.38, 5.93], [4.21, 10.82, 8.21], [1.7, 4.61, 8.45], [3.45, 6.82, 7.37], [3.05, 3.02, 4.64], [6.08, 3.95, 2.73], [7.88, 6.35, 8.75], [6.15, 1.51, 9.75], [5.93, 6.74, 10.82], [8.87, 4.09, 0.02], [1.06, 3.33, 0.3], [5.77, 6.9, 5.94], [3.5, 2.72, 9.55], [7.27, 3.6, 4.99], [6.51, 8.93, 2.94], [6.85, 10.56, 7.16], [10.06, 9.04, 10.42], [3.95, 8.57, 2.02], [5.61, 6.6, 2.45], [1.9, 10.41, 3.36], [0.88, 6.22, 1.36], [3.38, 4.67, 1.37], [4.18, 0.37, 2.29], [0.96, 8.66, 1.75], [3.96, 5.57, 4.97], [0.01, 4.48, 3.52], [10.54, 7.15, 3.52], [7.59, 8.91, 5.46], [6.19, 3.84, 10.81], [8.47, 7.23, 1.32], [8.57, 3.09, 2.66], [0.52, 0.96, 5.14], [8.32, 5.48, 3.4], [7.53, 0.59, 1.81], [2.98, 0.48, 5.75], [0.13, 0.41, 9.15], [10.1, 6.35, 10.26], [10.59, 1.33, 1.67], [2.39, 6.65, 9.93], [2.02, 9.46, 10.49], [8.62, 6.58, 5.76], [1.17, 10.11, 7.03]], "Si": [[9.8, 1.47, 9.09], [4.52, 5.99, 6.45], [8.08, 10.33, 6.07], [7.54, 4.07, 3.45], [0.98, 7.26, 2.6], [1.09, 2.0, 1.23], [1.51, 0.61, 6.37]], "Y": [[2.48, 0.6, 9.34], [6.26, 0.08, 3.4], [2.27, 4.65, 3.51], [9.73, 5.3, 1.55], [9.27, 10.42, 1.23], [10.36, 2.34, 3.75], [5.05, 3.48, 5.24], [7.56, 2.34, 0.56], [8.22, 7.75, 3.58], [4.49, 7.77, 4.02], [6.18, 10.29, 9.3], [0.21, 9.42, 4.66]]}}, "density": {"method": "The volume that VASP's r²SCAN+rVV10 gave after the learned potential's quench.", "known_error": "It was 4% from the measured density (root mean square) in 45 oxide glasses and dense films.", "g_per_cm3": 6.83}, "thermal_conductivity": {"method": "Calculated by the harmonic theory of Allen and Feldman, in r²SCAN+rVV10 without spin, by our plane-wave PAW DFT code. That relaxed the cell's atoms again at its volume, to 0.003 eV/Å, and found its force constants by perturbation theory, at 500 eV and Γ. They were interpolated to 4×4×4 wavevectors, with the long-ranged forces of the Born charges. A mode's diffusivity sums its couplings to the others by the heat flux, and we gave that sum's delta function a Gaussian's standard deviation of 1.1 meV, which is four spacings of the lower half of the modes. The modes have Bose–Einstein statistics, and the structure is frozen at every temperature. Anharmonicity, the long free paths of sound waves, any electrons' heat and a film's interfaces are left out.", "known_error": "It usually reads low, and it failed its check on films. For about 55 bulk oxide glasses at room temperature, it gave a median 0.8 of the measured value, and 0.65 to 1.1 for eight in ten. About a quarter of those were measured as diffusivities, which we multiplied by our own heat capacities. For 19 oxide and nitride films the median was 0.8 too, but that range was 0.5 to 1.6, and it predicted the changes between one laboratory's films no better than assuming none. In–Zn and In–Ga–Zn oxides read 0.45 to 0.75, and no oxide of Hf or Zr could be checked. Other temperatures are nearly unchecked, and the cold values can be much lower still, as Si₃N₄'s was at 100 K.", "at_300_k_w_per_m_k": 0.788, "along_x_y_and_z_at_300_k_w_per_m_k": [0.753, 0.815, 0.796], "by_temperature_w_per_m_k": {"100 K": 0.406, "150 K": 0.554, "200 K": 0.66, "250 K": 0.735, "300 K": 0.788, "400 K": 0.855, "500 K": 0.893, "600 K": 0.915}}, "dielectric_response": {"method": "Perturbation theory in r²SCAN+rVV10 by our DFT code, on a shifted 2×2×2 mesh, with the ions' part from the harmonic modes at Γ. One soft mode can dominate that part in a cell.", "known_error": "These weren't themselves checked against measurements. In 356 oxide cells both constants were a median 2% above those of a method in VASP, whose static constant erred by about 25% against measured oxides. That one was 1.6 to 1.8 times too high for five of nine films with much La or Zr, and only 0.4 to 0.6 of the four highest measured constants, those of Nb₂O₅, SrTa₂O₆, LaLuO₃ and a bismuth borate.", "electronic_dielectric_constant": 3.83, "static_dielectric_constant": 16.4, "mean_born_charges_e": {"Hf": 4.77, "O": -2.29, "Si": 3.31, "Y": 3.89}}, "run_times": ["r²SCAN+rVV10 relaxation, perturbation theory with a field and Allen–Feldman sums in our DFT code (102 atoms): 1,070 s on 16 vCPUs (Intel Xeon)."]}